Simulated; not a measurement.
{"formula": "FeCl2", "space_group": "R-3m", "property": "relaxed structure and ground state", "method": {"name": "r²SCANh", "program": "dft", "in_general": "The crystal is relaxed with density functional theory in a plane-wave PAW code, using r²SCANh, a hybrid of r²SCAN with a tenth of exact exchange, with spin. DFT starts from a learned potential's guess (PET-MAD or PET-OMat) where that lies near the starting structure, and from the starting structure too where the guess goes far. A few collinear magnetic orders are tried wherever a moment survives, and the relaxation keeps the starting symmetry unless such an order lowers it. All this is at 0 K, for perfectly ordered crystals, without zero-point energy, spin–orbit coupling, a Hubbard U or long-range dispersion forces. Here r²SCAN relaxes each crystal first and searches its magnetic orders. r²SCANh then relaxes it again on a coarser k-mesh, and its energy is corrected to the usual mesh by the change that r²SCAN shows between the two. That leaves an error of about 2 meV per atom in an insulator, and up to 20 in a metal. Where both functionals give a crystal no moments and a gap of over 0.15 eV, and r²SCAN shows that the coarser mesh displaces its structure, that is corrected in the same way."}, "structure": {"cell": {"a": 3.586, "c": 18.257}, "sites": [["Fe", "3a", 0, 0, 0], ["Cl", "6c", 0, 0, 0.2584]], "relaxed_in": "r²SCANh", "starting_structure": "a calculated one from the Materials Project", "before_relaxation": {"space_group": "R-3m", "cell": {"a": 3.526, "c": 18.275}, "sites": [["Fe", "3a", 0, 0, 0], ["Cl", "6c", 0, 0, 0.2579]]}}, "values": {"volume_Å3_per_atom": 22.59, "density_g_per_cm3": 3.11, "formation_energy_eV_per_atom": -1.286, "band_gap_eV": 2.47, "least_direct_gap_eV": 2.47, "magnetic_order": "antiferromagnetic", "net_spin_moment_μB_per_formula_unit": 0.0, "largest_atomic_spin_moment_μB": 3.6}, "notes_on_the_results": {"notes": ["Relaxed FeCl₂: space group R-3m, 3 atoms in the primitive cell, 22.59 Å³ per atom, 3.11 g/cm³", "Neighbours: Fe has 6 Cl at 2.48 Å [FeCl₆ octahedron]. Cl has 3 Fe at 2.48 Å. The shortest Fe–Fe distance is 3.59 Å.", "The strongest bonds, judged by their lengths, form layers, and the shortest contact between those is Cl–Cl at 3.94 Å.", "Formation energy: −1.286 eV per atom, from ferromagnetic bcc Fe (space group Im-3m) and Cl₂ molecules.", "Magnetism: undecided, since the states that were compared may fill their orbitals differently. The results here are for the one that ends lowest, which is antiferromagnetic, with no net moment. That doubt is from r²SCAN's search. Spins are opposed in 2/3 of the Fe–Fe pairs at 3.59 Å. The spins form (110) layers 1.8 Å apart, two up and two down. The moments within atomic spheres, whose radii are about 0.4 of each atom's shortest bond and so grow with it, are Fe ±3.60, Cl ±0.03 μB. r²SCAN searched the magnetic orders from 13 collinear starts, and its best with opposed spins was then relaxed in r²SCANh, as were parallel spins. In r²SCANh it lies 11.6 meV per Fe below them.", "This order strains the crystal by up to 1.4%, which is averaged out in the structure above. Before that averaging, Fe has 6 Cl (4 at 2.47 and 2 at 2.51 Å).", "r²SCAN had relaxed the crystal to 22.38 Å³ per atom.", "Band gap (r²SCANh): 2.47 eV, direct. That is in the zone of the magnetic cell, which is 4 times as large as the crystal's primitive cell and folds its bands. On this structure r²SCAN's gap is 0.82 eV, and direct."]}, "run_times": {"this_calculation": ["r²SCAN single point, 18 runs: from 1 s (3 atoms, 256 k-points, light settings) to 89 s (6 atoms, 128 k-points, spin-polarised, light settings) on 4 vCPUs, summing to 7.5 min.", "r²SCAN single point, 3 runs (spin-polarised): from 9 s (12 atoms, 64 k-points, light settings) to 48 s (12 atoms, 144 k-points) on 16 vCPUs, summing to 91 s.", "r²SCAN relaxation, 2 runs (3 atoms, 578 k-points, spin-polarised): 44 s (2 steps) and 71 s (12 steps) on 4 vCPUs.", "r²SCAN relaxation, 4 runs (spin-polarised): from 19 s (3 atoms, 4,000 k-points, 3 steps) to 94 s (12 atoms, 72 k-points, 15 steps) on 16 vCPUs, summing to 3.2 min.", "r²SCANh single point, 5 runs (spin-polarised): from 24 s (3 atoms, 256 k-points) to 5.7 min (12 atoms, 64 k-points) on 16 vCPUs, summing to 13 min.", "PBEsol+U single point, 4 runs (spin-polarised): from 1 s (3 atoms, 32 k-points) to 4 s (12 atoms, 8 k-points) on 4 vCPUs (AMD EPYC), summing to 10 s.", "PBEsol+U search for the lowest filling of the orbitals, 2 runs (spin-polarised, light settings): 12 s (12 atoms, 8 k-points) and 12 s (3 atoms, 32 k-points) on 4 vCPUs.", "r²SCANh relaxation, 2 runs (spin-polarised): 9.7 min (3 atoms, 256 k-points, 11 steps) and 22 min (12 atoms, 64 k-points, 5 steps) on 16 vCPUs (Intel Xeon).", "r²SCAN single point with band energies, 2 runs (12 atoms, 144 k-points, spin-polarised): 24 s (bands at 22 k-points) and 34 s (bands at 162 k-points) on 16 vCPUs (AMD EPYC).", "r²SCANh single point with band energies (12 atoms, 36 k-points, bands at 3 k-points, spin-polarised): 1.9 min on 16 vCPUs (AMD EPYC).", "Together these used 15 vCPU-hours."]}}